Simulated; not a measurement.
{"material": "amorphous SiO₂/largely crystalline HfO₂ with an oxide layer of 50% Mg and 50% Nb, at 10.9×10¹⁴ cations/cm²", "family": "thinner and thicker dipole layers between amorphous silica and largely crystalline hafnia", "design": {"dopant": "Mg", "codopant": "Nb", "share": 50, "cations": 12}, "added_cations_1e14_per_cm2": {"Mg": 5.44, "Nb": 5.44}, "method": "Learned potentials made this structure. NEP89 quenched the two films, and PET-MAD relaxed them, and then, with every mass set to 25 u, melted the middle of the stack at 5000 K, held it at 3200 K for 4.5 ps, cooled it to 1400 K in 9 ps and then to 100 K, and relaxed it. r²SCAN at 500 eV (PAW, Γ point, dipole correction) then relaxed it for up to 12 steps, towards 0.12 eV/Å. Atoms tagged 0 stayed where the potentials put them, and those tagged 2 moved as one body. The undoped stacks' and crystalline oxides' values were calculated beforehand in the DFT code, with the same PAW files. A threshold shift is the vacuum step of a blank, which is the same stack with a layer of HfO₂, less this stack's. The blank's layer has as many cations as this one. What HSE06 adds to the blank is taken from a blank with eight. No cell was tested for whether bonds still join the silica to the hafnia.", "check_against_measurements": "At this dose the method failed its check. With La, Al and Y, mean shifts from the blank were 0.37 V off, where predicting no shift gives 0.29, though the three came out in the measured order. From the stack with no layer, which wasn't the check's zero, they were 0.20 V off. The measured values were interpolated or scaled from other doses, and the other elements and quantities are unchecked at this one. Measured with Mg alone, in other stacks: −0.2 V (Ritzenthaler et al., ICICDT 2015) and −0.5 V (Sato et al., VLSI Symposium 2008), both at unknown doses. No measured shift was compared for Nb.", "limits": "There is no silicon channel, gate metal or fixed charge, and the layer was put at the interface by hand. The potentials have no explicit long-range electrostatics. PET-MAD's energies favour large dipoles more than r²SCAN's do, so it probably exaggerates differences between layers. The slab's free faces can set its gap. The melt's height is fixed by an assumed volume for each oxide, which the added thickness mostly repeats.", "note": "This is one small glass. Its step scatters from glass to glass by 0.6 to 1.2 V, depending on the layer, so only the mean of many is a prediction. A state's shares are as the DFT code divides it among the atoms, and another division would give other shares.", "zero_of_the_shifts": "The blank only adds HfO₂ to HfO₂, which should shift nothing, yet its vacuum step lies 0.41 ± 0.05 V from that of the stack with no layer, for an unknown cause. So the zero of these shifts is unsure by about that much, and those from the blank were mostly more negative than the measured ones. This layer's mean shift is negative from the blank and positive from the stack with no layer, so the calculation doesn't show which way it moves a threshold.", "threshold_shift_of_all_cells_V": {"mean": -0.16, "standard_error": 0.075, "cells": 128, "mean_from_the_stack_with_no_layer": 0.25}, "r2SCAN": {"vacuum_step_hafnia_less_silica_eV": -1.897, "slab_gap_eV": 2.965, "highest_filled_state_shares": {"Si": 0.04, "O": 0.94, "Hf": 0.0, "Nb": 0.01, "Mg": 0.01}, "lowest_empty_state_shares": {"Si": 0.0, "O": 0.33, "Hf": 0.03, "Nb": 0.63, "Mg": 0.0}, "threshold_shift_V": 0.393, "largest_force_left_eV_per_angstrom": 0.07, "dopants": {"Mg": {"effective_coordination_number": 4.33, "oxygen_bond_angstrom": 2.018, "share_of_its_oxygens_on_Si": 0.17, "share_of_its_oxygens_on_Hf": 0.61}, "Nb": {"effective_coordination_number": 4.53, "oxygen_bond_angstrom": 1.91, "share_of_its_oxygens_on_Si": 0.2, "share_of_its_oxygens_on_Hf": 0.4}}, "Si_O_Si_bridges": 44, "oxygens_on_one_Si": 8, "O_O_bonds": 0}, "structure_from_the_learned_potentials": {"cell_angstrom": [10.5, 10.5, 30.0], "elements": "Si O O Si O O Si O O O O O O O O O O O Si Si O Si O O O O Si Si O O Si O O Si Si O Si O Si Si O O O O Si Si O O O O O O O Si Si O O O Si Si Si O O Si O O O Si O O O Si O O O O Hf O O O O Hf O O O O Hf O O O O O O Hf O Hf O O Hf O O O O Hf Hf Hf Hf Hf O Hf Hf Hf Hf O Hf Hf Hf O Hf O O O O Hf O Hf O O O O O O O O O O Hf O O Hf O Hf O O Nb Nb O Mg O Nb O O O Nb O O Mg O Mg Nb O O O O O O O Mg O O O O Mg O O Nb Mg", "tags": "001001101000110110010000100110111011001001111000011011011100100101110101111211211112112222121222212212221121211121221122111221112212122211222112111111111111111111111111111111111", "positions_angstrom": [[9.808, 4.388, 5.987], [6.827, 3.411, 7.781], [9.611, 6.712, 12.157], [0.954, 9.727, 6.434], [6.502, 7.398, 5.438], [3.129, 7.789, 11.864], [3.005, 4.5, 9.151], [2.878, 5.903, 8.343], [8.659, 7.542, 9.775], [0.759, 0.532, 5.448], [5.803, 4.938, 5.99], [9.678, 7.114, 7.442], [3.472, 4.768, 10.706], [4.234, 1.088, 11.529], [9.866, 4.404, 7.601], [3.082, 8.367, 9.223], [7.34, 4.407, 14.117], [4.779, 7.23, 7.275], [6.358, 0.833, 6.422], [8.534, 0.226, 11.107], [8.28, 4.0, 5.592], [10.03, 7.358, 5.879], [0.396, 3.266, 5.494], [7.738, 0.859, 7.321], [6.152, 4.551, 10.138], [0.888, 8.255, 5.753], [6.811, 3.658, 6.184], [9.961, 6.933, 10.606], [2.128, 10.014, 11.074], [4.859, 0.7, 7.138], [0.014, 4.19, 9.047], [4.887, 3.711, 14.62], [6.053, 2.773, 12.407], [3.263, 0.778, 7.573], [5.822, 3.421, 9.032], [4.908, 6.742, 9.914], [3.914, 7.117, 8.618], [10.159, 9.804, 7.456], [5.778, 1.594, 11.341], [6.037, 6.415, 6.633], [4.265, 3.652, 8.599], [0.042, 3.763, 12.275], [5.962, 2.013, 9.79], [1.593, 3.808, 8.939], [4.983, 5.415, 10.878], [0.844, 1.93, 6.299], [7.196, 6.24, 7.792], [6.655, 10.052, 5.441], [10.175, 5.834, 5.312], [1.651, 2.002, 11.07], [10.344, 5.549, 9.88], [2.39, 1.992, 6.862], [0.787, 7.874, 10.479], [2.809, 0.938, 10.726], [7.415, 8.677, 5.835], [9.031, 9.532, 12.116], [9.907, 2.945, 9.879], [3.184, 0.965, 9.159], [9.21, 0.554, 7.968], [8.287, 7.394, 8.21], [0.129, 2.571, 11.307], [6.299, 2.237, 5.577], [8.869, 8.301, 5.191], [2.272, 8.471, 10.643], [10.222, 1.77, 7.499], [5.819, 1.405, 15.639], [6.975, 0.48, 11.487], [5.918, 4.052, 13.418], [7.6, 8.695, 7.478], [8.904, 0.23, 9.541], [2.43, 9.941, 7.102], [4.74, 2.535, 15.78], [1.227, 3.401, 19.754], [4.541, 5.384, 18.925], [6.166, 5.316, 21.209], [6.244, 9.041, 24.798], [4.59, 6.47, 20.656], [0.983, 8.447, 20.178], [2.745, 9.044, 24.8], [3.921, 2.97, 19.829], [9.83, 5.489, 21.046], [3.152, 7.044, 17.662], [7.248, 3.747, 17.02], [4.49, 6.638, 22.795], [8.983, 7.533, 19.438], [4.501, 10.432, 19.137], [4.488, 2.64, 24.372], [9.742, 6.602, 24.756], [0.992, 9.363, 22.986], [2.742, 3.789, 24.809], [3.484, 7.852, 19.654], [6.239, 1.347, 24.742], [9.351, 2.474, 20.119], [2.742, 10.478, 23.266], [0.984, 1.392, 22.786], [6.244, 10.478, 23.269], [4.488, 1.388, 22.786], [7.781, 4.971, 19.228], [9.743, 10.482, 23.272], [9.744, 9.046, 24.804], [3.021, 5.265, 16.761], [4.493, 9.361, 22.98], [7.992, 1.391, 22.79], [4.494, 7.894, 24.376], [0.681, 1.669, 20.584], [7.961, 1.108, 20.608], [0.989, 2.64, 24.376], [2.789, 4.005, 18.511], [6.237, 3.789, 24.799], [1.048, 6.532, 20.608], [7.914, 6.386, 20.597], [6.09, 3.908, 18.652], [7.995, 7.894, 24.377], [6.26, 7.709, 20.149], [6.24, 5.229, 23.275], [2.741, 5.23, 23.282], [2.464, 9.658, 19.443], [4.651, 7.216, 14.856], [0.993, 7.896, 24.381], [9.74, 1.35, 24.747], [2.349, 8.993, 14.538], [2.734, 0.465, 21.068], [1.725, 5.889, 18.818], [9.742, 5.232, 23.283], [7.995, 6.64, 22.794], [1.018, 5.208, 16.098], [9.723, 0.134, 21.167], [6.206, 0.126, 21.206], [7.993, 4.114, 22.989], [7.996, 9.363, 22.984], [2.77, 5.632, 21.215], [2.742, 6.601, 24.753], [2.418, 9.097, 17.499], [2.738, 1.347, 24.737], [0.991, 4.116, 22.994], [6.245, 6.599, 24.747], [6.118, 9.237, 18.816], [9.967, 8.706, 17.292], [4.487, 4.112, 22.984], [7.99, 2.643, 24.376], [9.739, 3.791, 24.809], [4.632, 1.358, 20.631], [7.876, 10.208, 19.179], [0.988, 6.643, 22.799], [3.079, 7.54, 13.771], [9.985, 0.159, 13.615], [9.655, 3.004, 15.604], [8.767, 7.919, 13.429], [3.233, 1.881, 15.493], [6.264, 7.725, 15.858], [1.841, 6.255, 13.895], [0.933, 1.298, 13.715], [5.358, 5.34, 12.474], [1.424, 2.243, 15.421], [4.604, 3.162, 17.31], [0.704, 0.458, 16.13], [9.75, 4.154, 19.189], [5.06, 7.807, 17.492], [9.789, 9.366, 19.345], [8.5, 4.353, 15.713], [6.444, 2.336, 19.86], [8.602, 0.81, 14.471], [1.48, 7.172, 16.358], [1.408, 3.89, 14.593], [7.139, 8.6, 14.431], [6.835, 9.317, 16.883], [9.778, 5.707, 14.925], [0.184, 5.34, 13.188], [10.201, 8.938, 14.46], [0.891, 0.39, 19.107], [1.458, 3.264, 17.103], [9.862, 5.105, 17.384], [9.073, 6.919, 17.576], [9.598, 1.32, 11.795], [7.49, 6.472, 16.38], [0.866, 9.104, 16.184], [7.084, 0.079, 15.391]]}, "structure_after_r2SCAN": {"cell_angstrom": [10.5, 10.5, 30.0], "elements": "Si O O Si O O Si O O O O O O O O O O O Si Si O Si O O O O Si Si O O Si O O Si Si O Si O Si Si O O O O Si Si O O O O O O O Si Si O O O Si Si Si O O Si O O O Si O O O Si O O O O Hf O O O O Hf O O O O Hf O O O O O O Hf O Hf O O Hf O O O O Hf Hf Hf Hf Hf O Hf Hf Hf Hf O Hf Hf Hf O Hf O O O O Hf O Hf O O O O O O O O O O Hf O O Hf O Hf O O Nb Nb O Mg O Nb O O O Nb O O Mg O Mg Nb O O O O O O O Mg O O O O Mg O O Nb Mg", "tags": "001001101000110110010000100110111011001001111000011011011100100101110101111211211112112222121222212212221121211121221122111221112212122211222112111111111111111111111111111111111", "positions_angstrom": [[9.808, 4.388, 5.987], [6.827, 3.411, 7.781], [9.598, 6.746, 12.115], [0.954, 9.727, 6.434], [6.502, 7.398, 5.438], [3.038, 7.789, 11.817], [2.998, 4.496, 9.138], [2.878, 5.903, 8.343], [8.627, 7.547, 9.773], [0.759, 0.532, 5.448], [5.803, 4.938, 5.99], [9.678, 7.114, 7.442], [3.465, 4.773, 10.688], [4.203, 1.093, 11.529], [9.866, 4.404, 7.601], [3.072, 8.374, 9.195], [7.246, 4.471, 14.075], [4.779, 7.23, 7.275], [6.358, 0.833, 6.422], [8.512, 0.249, 11.113], [8.28, 4.0, 5.592], [10.03, 7.358, 5.879], [0.396, 3.266, 5.494], [7.738, 0.859, 7.321], [6.146, 4.571, 10.124], [0.888, 8.255, 5.753], [6.811, 3.658, 6.184], [9.947, 6.95, 10.568], [2.091, 10.036, 11.034], [4.859, 0.7, 7.138], [0.013, 4.196, 9.043], [4.761, 3.784, 14.542], [5.996, 2.8, 12.394], [3.263, 0.778, 7.573], [5.821, 3.428, 9.03], [4.901, 6.768, 9.914], [3.914, 7.117, 8.618], [10.159, 9.804, 7.456], [5.745, 1.605, 11.339], [6.037, 6.415, 6.633], [4.265, 3.652, 8.599], [0.002, 3.832, 12.18], [5.947, 2.025, 9.794], [1.588, 3.806, 8.923], [4.969, 5.432, 10.851], [0.844, 1.93, 6.299], [7.196, 6.24, 7.792], [6.655, 10.052, 5.441], [10.175, 5.834, 5.312], [1.627, 2.023, 11.025], [10.356, 5.572, 9.852], [2.39, 1.992, 6.862], [0.74, 7.925, 10.402], [2.784, 0.957, 10.71], [7.415, 8.677, 5.835], [9.019, 9.577, 12.138], [9.89, 2.948, 9.851], [3.195, 0.974, 9.154], [9.21, 0.554, 7.968], [8.287, 7.394, 8.21], [0.103, 2.582, 11.291], [6.299, 2.237, 5.577], [8.869, 8.301, 5.191], [2.227, 8.499, 10.585], [10.222, 1.77, 7.499], [5.629, 1.454, 15.55], [6.948, 0.501, 11.5], [5.834, 4.095, 13.374], [7.6, 8.695, 7.478], [8.892, 0.229, 9.545], [2.43, 9.941, 7.102], [4.569, 2.607, 15.685], [1.099, 3.504, 19.638], [4.38, 5.56, 18.776], [5.984, 5.454, 21.074], [6.072, 9.192, 24.657], [4.424, 6.617, 20.517], [0.844, 8.593, 20.05], [2.574, 9.194, 24.659], [3.849, 3.176, 19.711], [9.669, 5.612, 20.915], [3.021, 7.183, 17.543], [7.102, 3.828, 16.94], [4.318, 6.789, 22.654], [8.857, 7.65, 19.325], [4.335, 10.596, 19.002], [4.317, 2.791, 24.23], [9.57, 6.753, 24.615], [0.82, 9.514, 22.845], [2.57, 3.94, 24.668], [3.336, 8.015, 19.525], [6.068, 1.498, 24.601], [9.196, 2.601, 20.006], [2.571, 10.629, 23.125], [0.812, 1.543, 22.646], [6.072, 10.629, 23.128], [4.316, 1.538, 22.645], [7.61, 5.08, 19.126], [9.572, 10.633, 23.131], [9.572, 9.196, 24.663], [2.88, 5.414, 16.638], [4.321, 9.512, 22.839], [7.821, 1.542, 22.649], [4.322, 8.045, 24.235], [0.524, 1.787, 20.447], [7.8, 1.233, 20.467], [0.818, 2.791, 24.235], [2.645, 4.145, 18.395], [6.065, 3.94, 24.658], [0.875, 6.679, 20.473], [7.743, 6.513, 20.456], [5.911, 4.032, 18.545], [7.823, 8.045, 24.236], [6.109, 7.843, 20.01], [6.068, 5.38, 23.134], [2.569, 5.38, 23.141], [2.309, 9.812, 19.303], [4.548, 7.31, 14.783], [0.821, 8.047, 24.24], [9.568, 1.5, 24.606], [2.271, 9.099, 14.479], [2.56, 0.631, 20.921], [1.587, 6.016, 18.702], [9.57, 5.383, 23.142], [7.824, 6.791, 22.653], [0.88, 5.336, 15.997], [9.564, 0.255, 21.028], [6.033, 0.265, 21.072], [7.821, 4.265, 22.848], [7.824, 9.514, 22.843], [2.6, 5.781, 21.08], [2.571, 6.752, 24.612], [2.29, 9.266, 17.362], [2.566, 1.498, 24.596], [0.82, 4.266, 22.853], [6.074, 6.749, 24.606], [5.947, 9.381, 18.689], [9.818, 8.882, 17.213], [4.316, 4.262, 22.843], [7.818, 2.794, 24.235], [9.568, 3.942, 24.668], [4.48, 1.51, 20.487], [7.717, 10.326, 19.06], [0.816, 6.794, 22.658], [2.968, 7.63, 13.72], [9.949, 0.252, 13.641], [9.558, 3.134, 15.537], [8.743, 7.933, 13.398], [3.051, 1.989, 15.404], [6.157, 7.824, 15.765], [1.709, 6.376, 13.926], [0.835, 1.51, 13.551], [5.325, 5.388, 12.442], [1.244, 2.386, 15.295], [4.443, 3.271, 17.201], [0.443, 0.557, 15.785], [9.573, 4.277, 19.079], [4.922, 7.966, 17.383], [9.632, 9.504, 19.226], [8.373, 4.468, 15.671], [6.294, 2.438, 19.707], [8.504, 0.882, 14.4], [1.283, 7.307, 16.317], [1.261, 4.03, 14.47], [7.065, 8.666, 14.358], [6.721, 9.425, 16.781], [9.626, 5.835, 14.833], [0.119, 5.374, 13.144], [10.141, 8.952, 14.406], [0.733, 0.532, 18.943], [1.321, 3.411, 16.992], [9.705, 5.24, 17.291], [8.956, 7.075, 17.455], [9.547, 1.363, 11.79], [7.364, 6.555, 16.316], [0.728, 9.207, 16.096], [6.943, 0.171, 15.263]]}, "run_times": ["melt and quench of 2 cells with the learned potential PET-MAD, 64 runs (177 atoms): 2,523 to 6,088 s each on 4 vCPUs (AMD EPYC, Intel Xeon).", "r²SCAN relaxation, 128 runs (177 atoms): 108 to 919 s each on 16 vCPUs (AMD EPYC, Intel Xeon).", "HSE06 single point, 4 runs (177 atoms): 481 to 632 s each on 16 vCPUs (AMD EPYC)."]}